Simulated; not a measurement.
{"formula": "SrCuScS3", "space_group": "Cmcm", "property": "point defect", "of": {"defect": "Fe on Sc's site"}, "method": {"name": "r²SCAN supercell at one k-point, searched from several starting structures in PBEsol, corrected for its size, and set against HSE06's band edges", "program": "VASP 6.6.1, with our DFT code for the band edges and the permittivity, and pydefect 0.10.1 for the correction", "known_error": "Twenty-nine levels of Ti to Cu, nearly all in tetrahedral semiconductors, were 0.2 eV from measured ones on average, but both in gaps of over 3.5 eV were 0.8 too high; formation energies were 0.5 eV off for Schottky and Frenkel pairs, nearly all in halides, and a like calculation of neutral oxygen vacancies was 0.8 eV off."}, "notes": ["Charges from +1 to −3 were calculated, in a supercell of 60 atoms whose images lie 9.7 Å apart. There, at one mean-value k-point, away from Γ, VASP relaxed 26 defect structures with PBEsol, and then, with r²SCAN, the best at each charge that the defect held. A relaxation stops, often at its first step in the second functional, once it is predicted to gain under 4 meV more in the first or 8 meV in the second, and that gain is counted. One that runs out of steps may have up to 50 meV left. The size correction (after Kumagai and Oba) uses a static permittivity of 13 to 21 by axis.", "The remaining notes are on the crystal's structure and ground state.", "r²SCAN puts Cu's and Ag's filled d levels too high, so such a compound's gap is typically 0.6 to 1.1 eV too narrow, and can close."], "caution": "Some of these results are doubtful; see the notes after them.", "values": {"host_band_gap_eV": 1.89, "stable_charges": [0, -1], "further_charges_may_be_stable": true, "transition_levels": [{"charges": "0/-1", "above_valence_band_eV": 0.87, "below_conduction_band_eV": 1.02}], "formation_energy_with_fermi_level_at_valence_band_top_eV": {"0": 0.97, "-1": 1.83, "-2": 4.22}, "formation_energy_with_fermi_level_in_mid_gap_eV": 0.89, "growth_for_these_energies": {"favours_the_defect": "most", "chemical_potentials_from_elements_at_0_K_eV": {"Fe": -1.55, "Sc": -5.65}, "in_equilibrium_with": ["solid SrS from the Materials Project", "solid CuFeS₂ from the Materials Project"]}, "unpaired_electrons": {"0": 5, "-1": 4}, "capture_of_a_carrier": {"charge_before": 0, "captures": "electron", "zero_phonon_line_eV": 1.02, "relaxation_energy_eV": 0.32, "mean_phonon_energy_meV": 29, "huang_rhys_factor": 10.9, "classical_barrier_to_nonradiative_capture_eV": 0.39, "emission_peak_if_radiative_eV": 0.71, "emission_width_at_300_K_eV": 0.32}}, "structure": {"cell": {"a": 3.827, "b": 12.906, "c": 9.744}, "sites": [["Sr", "4c", 0, 0.2522, 0.25], ["Cu", "4c", 0, 0.5292, 0.25], ["Sc", "4a", 0, 0, 0], ["S", "4c", 0, 0.9275, 0.25], ["S", "8f", 0, 0.3679, 0.5587]], "relaxed_in": "r²SCAN", "starting_structure": "a calculated one, made by putting other elements into a structure from the Materials Project or the Crystallography Open Database and relaxing it with the learned potential PET-OMat"}, "ground_state": {"method": "r²SCAN", "program": "our DFT code", "energy_above_hull_meV_per_atom": 0, "magnetic_order": "none"}, "notes_on_the_results": {"notes": ["Aligned by the mean electrostatic potential, HSE06's valence-band top lies 0.56 eV below r²SCAN's, and its conduction-band bottom 0.16 eV above r²SCAN's, whose gap is 1.17 eV with the supercell's settings. Unless it is said below, a deep level stays put while those edges move, so its depth changes by that edge's shift.", "At a charge of −1, with four unpaired electrons and 91% of the atoms' spin on one Fe, it has 6 S at 2.54 to 2.64 Å and 4 Cu at 3.13 Å, where Sc had 6 S at 2.62 Å and 4 Cu at 3.12 Å. At a charge of 0, with five unpaired electrons and 82% of the atoms' spin on one Fe, it has 6 S at 2.56 Å and 4 Cu at 3.12 Å, where Sc had 6 S at 2.62 Å and 4 Cu at 3.12 Å.", "At a charge of 0 the defect can capture an electron from the conduction-band bottom, which frees 1.02 eV. The atoms then move, by 1.7 amu^½ Å in mass-weighted distance, and give 0.32 eV to phonons, so the emission peaks at 0.71 eV. Of that relaxation, 0.16 eV is the correction for the cell's size, mostly for the ions' polarisation beyond it. The motion and its forces are only those within the cell. By the forces that set off that motion, the phonons' mean energy is 29 meV, and so the Huang–Rhys factor is 11. That makes the band 0.23 eV wide at half its height in the cold, and 0.32 eV at 300 K. The two states' parabolas cross 0.39 eV up, which is the classical barrier to capture without light. Any error in HSE06's gap passes into these energies. Stiff modes rule the phonons' mean energy, so the Huang–Rhys factor is a lower bound. This isn't the light of a transition within Fe's own d or f shells, which wasn't calculated. In our tests in GaN, this method's emission peaks were 0.15 to 0.9 eV too low.", "Where Fe has a partly filled d or f shell, its levels are less sure, since r²SCAN misplaces such a shell. At a charge of −3 a state with four unpaired electrons lay lowest in PBEsol, but had some of its charge in a band. So the one that was kept, with two unpaired electrons, may be an excited state, and that charge more stable than it seems.", "With the Fermi level at the valence-band top, the formation energy is 6.62 eV at a charge of −3. By these runs that charge is never stable, and in a larger cell the defect may not keep it.", "With the Fermi level less than 0.05 eV below the conduction-band bottom its energy is below zero, so it would form until it had pushed the Fermi level back.", "At a charge of −2, where it isn't stable, the last carriers may be the band's own, which only so small a cell holds near the defect. Only the nearest neighbours are listed, so longer bonds may be left out."]}, "run_times": {"this_property": ["Our DFT code, r²SCAN single point (12 atoms, 48 k-points): 9 s on 4 vCPUs (Intel Xeon).", "Our DFT code, HSE06 single point with band energies (12 atoms, 96 k-points, bands at 1 k-point): 73 s on 16 vCPUs (AMD EPYC).", "Our DFT code, r²SCAN single point with band energies (12 atoms, 96 k-points, bands at 4 k-points): 16 s on 4 vCPUs (Intel Xeon).", "Our DFT code, r²SCAN DFPT Γ-point phonons, permittivity and Born charges with their ground state (12 atoms, 96 k-points, further k-points of its own for the field's response): 53 s on 16 vCPUs (AMD EPYC).", "pydefect, finite-size charge corrections, 29 runs: 1 to 3 s each on 4 vCPUs, summing to 68 s.", "Its runs, timed or not, include those on the perfect crystal, and any on an element, but not those behind its hull of competing phases."]}}